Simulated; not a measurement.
{"title": "The residual resistivity of IrAl (CsCl type) with Si on sites of Al, 6.1 for each 100 of all its sites, which is 12% of its Al sites", "composition, at.%": {"Ir": 50.0, "Al": 43.9, "Si": 6.1}, "the perfect crystal": "IrAl (CsCl type), Pm-3m (221)", "series": ["The residual resistivity of IrAl (CsCl type) with Si on sites of Al", "The residual resistivity of IrAl (CsCl type) with defects, about 6 for each 100 of all the crystal's sites", "The residual resistivity of aluminides with Si on sites of Al, about 6 for each 100 of all the crystal's sites"], "method": "The Kubo–Greenwood formula, summed by our own script on the levels and velocities of plane-wave PAW DFT in VASP 6.6.1, in r²SCAN, PBEsol and LDA, all on structures that PBEsol relaxed at 400 eV on 2×2×2 k-points. Each method has one self-consistent run on each cell, on 8 other inequivalent k-points, at 400 eV, with a Gaussian smearing of 0.1 eV and the PBE PAW datasets Al, Si and Ir. The runs have no spin, and no moments were tried. A periodic cell conducts perfectly by itself, so each one's conductivity, as a mean over directions, was summed with an added scattering rate η of 0.1 to 0.5 eV (a Lorentzian's half width), and fitted to 1/(ρ + aη) + cη. The result is the cells' mean ρ, and the extrapolation is our own. The atoms are at rest, so it leaves out phonons, as well as grain boundaries, surfaces, spin–orbit coupling and localisation beyond the cell.", "structures found by": "Three supercells of different shapes each had 106 Ir and 106 Al sites. In each, 13 random Al atoms were replaced by Si. Each cell was shaken and relaxed on the learned potential PET-MAD, and PBEsol then relaxed its atoms and its cell. The disorder is frozen in, and wasn't annealed. We didn't calculate whether the crystal would hold so much, or would hold it in this form, so a real film may instead have other defects, clusters or a second phase.", "our tests": "We compared about 680 of our results with about 3 defects for each 100 sites, in PBEsol, with the dilute limit by another method and program, which they needn't match exactly. In hosts with ample carriers, about 530 defects with no spin gave a median of 0.99 times that limit, with four fifths between 0.78 and 1.22 times, and all between 0.3 and 2.5. Another 70 weak scatterers, whose limit is under 5 µΩ·cm, gave 0.8 to 2.3 times, and 34 that were run with spin 0.2 to 1.9. In semimetals and other hosts with few carriers, 46 gave 0.1 to 3.3 times. That leaves out the cases that we call unresolved and ten whose guests lay in another place, and no larger amount was compared. The functionals share these errors, so their spread is no bound on them.", "lab check": "This method narrowly passed its lab check on crystals. r²SCAN (or PBEsol, for three with moments) was off by a factor of 1.32 on average, where our limit for passing is 1.35, against the measured residual resistivities of 21 crystals with 2 to 26% of vacancies or solutes. It gave 0.6 to 1.3 times the measured value, but 3.5 times for one nitride whose perfect crystal is unstable. It put in the right order all ten pairs that differ only in amount, and whose measured values differ by over 20%. None had interstitials or exchanged atoms, and none was of NiAl, TiN, Ru, Mo, Rh or Ir.", "doubts": ["Some of these results are doubtful; see the notes after them."], "the methods' range, as % of their mean": 2, "the first cell": {"vectors, Å": [[-0.003, -12.642, 5.816], [2.913, -6.327, -11.646], [14.553, 3.164, 2.908]], "atoms, Å": [["Al", 4.36, -11.04, -7.29], ["Al", 4.42, -17.36, -4.39], ["Al", 4.31, -14.23, -4.34], ["Al", 4.33, -14.24, -1.46], ["Al", 4.37, -11.06, -4.38], ["Al", 4.39, -11.07, -1.44], ["Al", 4.44, -11.08, 1.48], ["Al", 4.39, -11.04, 4.35], ["Al", 4.39, -7.88, -7.25], ["Al", 4.39, -7.89, -4.37], ["Al", 4.38, -7.89, -1.48], ["Al", 4.35, -7.87, 4.35], ["Al", 4.38, -4.75, -7.3], ["Al", 4.33, -4.76, -4.37], ["Al", 4.36, -4.76, -1.47], ["Al", 7.26, -11.08, -7.25], ["Al", 4.31, -14.27, 1.45], ["Al", 4.36, -1.63, -1.45], ["Al", 4.4, -1.58, 1.46], ["Al", 7.27, -17.39, -4.41], ["Al", 7.27, -14.23, -1.46], ["Al", 7.26, -11.06, -4.38], ["Al", 7.21, -11.09, -1.44], ["Al", 7.23, -11.05, 1.48], ["Al", 7.2, -11.08, 4.32], ["Al", 7.3, -7.9, -7.27], ["Al", 7.31, -7.93, -4.36], ["Al", 7.31, -7.9, -1.48], ["Al", 7.33, -7.88, 1.4], ["Al", 10.24, -14.22, -4.35], ["Al", 7.28, -4.72, -7.34], ["Al", 7.3, -4.73, -1.43], ["Al", 7.33, -4.74, 1.46], ["Al", 10.2, -11.04, -7.28], ["Al", 7.23, -1.61, -1.41], ["Al", 7.26, -1.58, 1.46], ["Al", 10.16, -7.89, -7.28], ["Al", 7.25, -11.05, 7.25], ["Al", 10.2, -14.25, -1.46], ["Al", 10.19, -11.07, -4.42], ["Al", 10.15, -11.09, 1.47], ["Al", 10.16, -7.91, -4.36], ["Al", 10.17, -7.9, -1.47], ["Al", 10.19, -7.93, 1.43], ["Al", 10.21, -7.89, 4.35], ["Al", 13.1, -14.23, -4.39], ["Al", 10.18, -4.73, -7.29], ["Al", 10.23, -4.72, -4.35], ["Al", 10.21, -4.74, -1.45], ["Al", 10.2, -4.72, 1.44], ["Al", 10.19, -4.72, 4.36], ["Al", 10.22, -1.57, -4.41], ["Al", 10.19, -1.55, 1.48], ["Al", 13.1, -7.89, -7.28], ["Al", 10.18, 1.58, 1.48], ["Al", 13.06, -14.21, -1.47], ["Al", 13.11, -11.05, -4.39], ["Al", 13.16, -11.06, -1.47], ["Al", 13.11, -11.07, 1.45], ["Al", 13.14, -11.06, 4.36], ["Al", 13.09, -7.9, -4.37], ["Al", 13.08, -7.92, -1.46], ["Al", 13.07, -7.93, 1.44], ["Al", 13.05, -7.91, 4.36], ["Al", 13.09, -7.91, 7.24], ["Al", 13.1, -4.75, -7.28], ["Al", 13.09, -4.74, -4.36], ["Al", 13.08, -4.75, -1.45], ["Al", 13.09, -4.75, 1.45], ["Al", 13.09, -4.75, 4.35], ["Al", 15.98, -11.08, -4.37], ["Al", 13.1, -1.56, -4.37], ["Al", 13.13, -1.57, -1.45], ["Al", 13.12, -1.56, 1.47], ["Al", 13.13, -1.57, 4.37], ["Al", 13.11, 1.59, 1.45], ["Al", 15.98, -4.75, -7.29], ["Al", 16.01, -11.03, -1.46], ["Al", 16.01, -11.06, 1.45], ["Al", 1.46, -14.25, 1.45], ["Al", 16.04, -7.89, -4.39], ["Al", 16.02, -7.89, -1.48], ["Al", 1.46, -11.06, -1.49], ["Al", 1.5, -11.08, 4.4], ["Al", 16.0, -4.73, -4.37], ["Al", 16.0, -4.75, -1.46], ["Al", 1.45, -7.93, -1.45], ["Al", 1.42, -7.9, 1.42], ["Al", 16.0, -1.6, -4.34], ["Al", 1.44, -4.77, -4.35], ["Al", 1.44, -4.76, -1.44], ["Al", 1.41, -4.77, 1.47], ["Al", 1.47, -1.57, -1.49], ["Si", 4.36, -7.92, 1.43], ["Si", 4.34, -4.72, 1.47], ["Si", 7.28, -14.2, -4.36], ["Si", 7.31, -7.88, 4.36], ["Si", 7.29, -4.76, -4.37], ["Si", 7.27, -14.21, 1.45], ["Si", 10.18, -11.08, -1.47], ["Si", 10.16, -11.05, 4.36], ["Si", 10.19, -1.6, -1.45], ["Si", 16.01, -14.23, -1.47], ["Si", 1.48, -11.07, 1.46], ["Si", 4.34, -14.24, -7.29], ["Si", 4.38, -7.9, -10.19], ["Ir", 0.03, -6.4, 2.94], ["Ir", 2.91, -18.95, -5.8], ["Ir", 2.91, -15.83, -5.84], ["Ir", 2.88, -15.88, -2.95], ["Ir", 2.94, -12.69, -5.86], ["Ir", 2.92, -12.63, -2.91], ["Ir", 2.9, -12.59, 0.02], ["Ir", 2.91, -12.59, 2.89], ["Ir", 2.95, -9.39, -8.76], ["Ir", 2.92, -9.46, -5.83], ["Ir", 2.92, -9.48, -2.9], ["Ir", 2.92, -9.49, 0.05], ["Ir", 2.91, -9.43, 2.9], ["Ir", 2.92, -6.31, -8.78], ["Ir", 2.91, -6.33, -5.83], ["Ir", 2.91, -6.35, -2.9], ["Ir", 2.95, -6.33, 0.05], ["Ir", 2.92, -6.36, 2.9], ["Ir", 2.91, -3.19, -5.83], ["Ir", 2.91, -3.2, -2.9], ["Ir", 2.91, -3.2, 0.04], ["Ir", 2.89, -0.07, 0.01], ["Ir", 5.82, -15.7, -5.84], ["Ir", 5.84, -15.75, -2.95], ["Ir", 5.82, -12.72, -5.83], ["Ir", 5.84, -12.69, -2.94], ["Ir", 5.83, -12.74, 0.02], ["Ir", 5.83, -12.78, 2.88], ["Ir", 5.82, -9.49, -8.77], ["Ir", 5.83, -9.47, -5.83], ["Ir", 5.83, -9.48, -2.91], ["Ir", 5.8, -9.4, 0.02], ["Ir", 5.83, -9.3, 2.91], ["Ir", 5.82, -9.37, 5.8], ["Ir", 5.8, -6.36, -8.76], ["Ir", 5.85, -6.25, -5.82], ["Ir", 5.85, -6.27, -2.93], ["Ir", 5.79, -6.31, 0.04], ["Ir", 5.79, -6.31, 2.88], ["Ir", 5.86, -3.19, -5.8], ["Ir", 5.87, -3.22, -2.95], ["Ir", 5.8, -3.25, 0.02], ["Ir", 5.79, -3.24, 2.89], ["Ir", 5.81, 0.0, -0.02], ["Ir", 8.71, -15.73, -2.96], ["Ir", 8.74, -12.72, -5.83], ["Ir", 8.74, -12.65, -2.92], ["Ir", 8.72, -12.67, -0.01], ["Ir", 8.73, -12.72, 2.91], ["Ir", 8.73, -9.5, -5.83], ["Ir", 8.75, -9.59, -2.89], ["Ir", 8.73, -9.57, -0.02], ["Ir", 8.71, -9.5, 2.94], ["Ir", 8.72, -9.5, 5.77], ["Ir", 8.73, -6.3, -8.74], ["Ir", 8.71, -6.24, -5.81], ["Ir", 8.71, -6.24, -2.94], ["Ir", 8.73, -6.31, -0.01], ["Ir", 8.7, -6.35, 2.92], ["Ir", 8.69, -3.14, -5.78], ["Ir", 8.72, -3.09, -2.94], ["Ir", 8.75, -3.08, -0.03], ["Ir", 8.73, -3.13, 2.9], ["Ir", 8.76, 0.02, -0.06], ["Ir", 11.64, -15.81, -2.93], ["Ir", 11.63, -12.68, -5.85], ["Ir", 11.63, -12.59, -2.91], ["Ir", 11.62, -12.59, -0.03], ["Ir", 11.59, -12.63, 2.94], ["Ir", 11.64, -9.46, -5.83], ["Ir", 11.62, -9.54, -2.9], ["Ir", 11.61, -9.55, -0.02], ["Ir", 11.61, -9.56, 2.92], ["Ir", 11.62, -9.55, 5.8], ["Ir", 11.63, -6.32, -8.75], ["Ir", 11.63, -6.32, -5.83], ["Ir", 11.63, -6.34, -2.91], ["Ir", 11.63, -6.34, 0.0], ["Ir", 11.64, -6.32, 2.9], ["Ir", 11.64, -6.32, 5.82], ["Ir", 11.65, -3.16, -5.82], ["Ir", 11.62, -3.09, -2.89], ["Ir", 11.62, -3.08, -0.02], ["Ir", 11.65, -3.14, 2.9], ["Ir", 11.6, 0.01, -0.04], ["Ir", 11.66, 0.01, 2.9], ["Ir", 14.58, -15.77, -2.91], ["Ir", 14.58, -12.7, -2.9], ["Ir", 14.57, -12.68, -0.03], ["Ir", 14.54, -12.63, 2.9], ["Ir", 14.57, -9.46, -5.83], ["Ir", 14.56, -9.46, -2.92], ["Ir", 14.55, -9.47, 0.0], ["Ir", 14.57, -9.44, 2.93], ["Ir", 14.58, -9.42, 5.8], ["Ir", 14.56, -6.32, -5.83], ["Ir", 14.55, -6.33, -2.92], ["Ir", 14.54, -6.34, 0.0], ["Ir", 14.58, -6.41, 2.94], ["Ir", 14.61, -6.36, 5.82], ["Ir", 14.57, -3.12, -5.85], ["Ir", 14.54, -3.17, -2.92], ["Ir", 14.54, -3.19, 0.01], ["Ir", 14.55, -3.18, 2.91], ["Ir", 14.55, 0.01, 0.01], ["Ir", 14.59, 0.09, 2.93]]}, "notes_on_the_results": {"doubts": ["In r²SCAN, PBEsol and LDA a higher range of η moves the value by over 20%.", "The perfect crystal should give zero, but gives 1.2 µΩ·cm in r²SCAN, 2.0 µΩ·cm in PBEsol and 2.2 µΩ·cm in LDA, as the fit can take low transitions between a crystal's own bands for scattering. So the method may not resolve this value, which could be much too high.", "A cell changed its shape by 6%, which a film's surroundings might not allow."]}, "run_times": ["relaxations with the learned potential PET-MAD, and not DFT, 4 runs (212 atoms): 27 to 33 s each on 4 vCPUs (AMD EPYC).", "PBEsol relaxation, in VASP, 7 runs (212 atoms): 726 to 7,139 s each on 32 vCPUs (AMD EPYC, Intel Xeon).", "r²SCAN single point with optical matrix elements, in VASP, 6 runs (212 atoms): 1,702 to 2,604 s each on 32 vCPUs (AMD EPYC).", "PBEsol single point with optical matrix elements, in VASP, 6 runs (212 atoms): 1,143 to 1,798 s each on 32 vCPUs (AMD EPYC, Intel Xeon).", "LDA single point with optical matrix elements, in VASP, 6 runs (212 atoms): 776 to 2,171 s each on 32 vCPUs (AMD EPYC, Intel Xeon)."]}